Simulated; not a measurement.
{"formula": "Ta2CTe2", "space_group": "P-3m1", "property": "Bader charges", "method": {"name": "r²SCAN+rVV10, with Bader's analysis of the density", "program": "our DFT code", "known_error": "In our tests on over 100 crystals, our DFT code's and VASP's mean charges of an element differed by 0.01 e in the median, and by about 0.3 e at most, in perchlorates, where our DFT code's match a calculation with all the electrons."}, "notes": ["A Bader charge is not an oxidation state: in a salt it's usually smaller, and in an alloy it also counts how the atoms share the space.", "Our own script averages the atoms' charges, and gives any maximum of the density on a bond between two like atoms of a non-metal or metalloid to those atoms.", "Electrons between the atoms, as in an electride, count as an atom's unless the density has a maximum there.", "The values leave out spin–orbit coupling."], "values": {"mean_charges_e": {"Ta": 1.57, "C": -2.01, "Te": -0.57}, "mean_basin_volumes_Å3": {"Ta": 12.9, "C": 12.5, "Te": 30.2}}, "structure": {"cell": {"a": 3.419, "c": 9.741}, "sites": [["Ta", "2d", "1/3", "2/3", 0.1127], ["C", "1a", 0, 0, 0], ["Te", "2d", "1/3", "2/3", 0.6815]], "relaxed_in": "r²SCAN+rVV10", "starting_structure": "a calculated one from the Open Quantum Materials Database"}, "ground_state": {"method": "r²SCAN+rVV10", "program": "our DFT code", "energy_above_hull_meV_per_atom": 0, "magnetic_order": "none"}, "run_times": {"this_property": ["Our DFT code, r²SCAN+rVV10 single point with Bader charges (5 atoms, 900 k-points): 21 s on 4 vCPUs (AMD EPYC)."]}}